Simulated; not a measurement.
{"formula": "SnO2", "space_group": "P4_2/mnm", "property": "the elastic constants, and the bulk, shear and Young's moduli", "method": {"name": "small strains, starting from the crystal as relaxed in LAK", "program": "VASP 6.6.1", "run_in": "LAK", "as_run": ["VASP strained the relaxed crystal, in LAK."], "in_general": "The cell is strained slightly along each independent direction, its atoms are relaxed, and the elastic constants are read from the stresses, in the ground state's own method and magnetic order. The moduli are Hill's means for a dense polycrystal at 0 K. They say how a perfect crystal gives at first, and nothing of when it yields or breaks. Our DFT code, VASP or ABINIT gives the forces and stresses, and our own scripts fit the constants to them. Outside our DFT code they also relax the atoms, and they correct VASP's stress for its cutoff."}, "notes": ["VASP strained the relaxed crystal, in LAK."], "values": {"bulk_modulus_in_GPa": 201, "shear_modulus_in_GPa": 99, "Young's_modulus_in_GPa": 256}, "structure": {"cell": {"a": 4.798, "c": 3.229}, "sites": [["Sn", "2a", 0, 0, 0], ["O", "4f", 0.3062, 0.3062, 0]], "relaxed_in": "LAK", "starting_structure": "a measured one from the Crystallography Open Database"}, "notes_on_the_results": {"notes": ["Elastic constants in GPa (atoms relaxed under strains of about 1%, x along a and y in the plane of a and b): C₁₁ = 262, C₁₂ = 164, C₁₃ = 141, C₃₃ = 414, C₄₄ = 91.7, C₆₆ = 200.", "A polycrystal, by Hill's mean: bulk modulus 201 GPa, shear modulus 99.3 GPa, Young's modulus 256 GPa, Poisson's ratio 0.29."]}, "run_times": {"this_calculation": ["The learned potential PET-OMat, finite-difference Hessian to precondition DFT's relaxation, 4 runs (6 atoms): 7 to 9 s each on 4 vCPUs (AMD EPYC), summing to 31 s.", "VASP, LAK relaxation in a fixed cell for the elastic constants, 2 runs (6 atoms, 216 k-points, 4 steps): 3.0 to 3.5 min each on 16 vCPUs (AMD EPYC).", "VASP, LAK relaxation in a fixed cell for the elastic constants, 2 runs (6 atoms, 216 k-points, 3 steps): 2.3 to 2.5 min each on 4 vCPUs (AMD EPYC).", "Together these used 2.1 vCPU-hours."]}}